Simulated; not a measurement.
{"formula": "LaAgSb2", "space_group": "P4/nmm", "property": "relaxed structure and ground state", "method": {"name": "vdW-DF3-opt2", "program": "VASP 6.6.1", "in_general": "The crystal is relaxed with density functional theory in VASP, a plane-wave PAW code, using vdW-DF3-opt2, a nonlocal van der Waals functional, with spin. DFT starts from a learned potential's guess (PET-MAD or PET-OMat) where that lies near the starting structure, and from the starting structure too where the guess goes far. A few collinear magnetic orders are tried wherever a moment survives, and the relaxation keeps the starting symmetry unless such an order lowers it. All this is at 0 K, for perfectly ordered crystals, without zero-point energy, spin–orbit coupling or a Hubbard U. VASP gives the energies, forces and stresses, and our own optimiser moves the atoms and the cell, with the stress corrected for the finite cutoff."}, "values": {"volume_Å3_per_atom": 26.2, "density_g_per_cm3": 7.77, "formation_energy_eV_per_atom": -0.757, "band_gap_eV": 0.0, "magnetic_order": "none"}, "structure": {"origin_choice": 2, "cell": {"a": 4.415, "c": 10.756}, "sites": [["La", "2c", 0.25, 0.25, 0.2587], ["Ag", "2a", 0.75, 0.25, 0], ["Sb", "2b", 0.75, 0.25, 0.5], ["Sb", "2c", 0.25, 0.25, 0.8284]], "relaxed_in": "vdW-DF3-opt2", "starting_structure": "a calculated one from the Materials Project", "before_relaxation": {"space_group": "P4/nmm", "origin_choice": 2, "cell": {"a": 4.403, "c": 11.067}, "sites": [["La", "2c", 0.25, 0.25, 0.263], ["Ag", "2a", 0.75, 0.25, 0], ["Sb", "2b", 0.75, 0.25, 0.5], ["Sb", "2c", 0.25, 0.25, 0.8333]]}}, "notes_on_the_results": {"notes": ["Relaxed LaAgSb₂: space group P4/nmm, 8 atoms in the primitive cell, 26.20 Å³ per atom, 7.77 g/cm³", "Neighbours: La has 8 Sb (4 at 3.26 and 4 at 3.41 Å) and 4 Ag at 3.55 Å [distorted cuboctahedron]. Ag has 4 Sb at 2.88 Å, 4 Ag at 3.12 Å and 4 La at 3.55 Å. Sb1 has 4 Sb at 3.12 Å and 4 La at 3.41 Å. Sb2 has 4 Ag at 2.88 Å and 4 La at 3.26 Å.", "Formation energy: −0.757 eV per atom, from double hcp La (space group P6_3/mmc), fcc Ag (space group Fm-3m) and rhombohedral Sb (space group R-3m).", "Magnetism: no moments. No lower state came from starting with parallel spins.", "Band gap (vdW-DF3-opt2): none, so it is a metal. Its electrons could fill whole bands, but these overlap the next by at least 0.72 eV. The density of states at the Fermi level, averaged over about 0.1 eV, is 0.28 per eV per atom."]}, "run_times": {"this_calculation": ["VASP, vdW-DF3-opt2 single point, 4 runs (8 atoms): from 73 s (100 k-points, light settings) to 2.4 min (256 k-points) on 16 vCPUs, summing to 6.8 min.", "The learned potential PET-OMat, finite-difference Hessian to precondition DFT's relaxation, 2 runs (8 atoms): 9 to 11 s each on 4 vCPUs (Intel Xeon).", "VASP, vdW-DF3-opt2 relaxation, 2 runs (8 atoms): 5.4 min (100 k-points, 5 steps) and 8.3 min (256 k-points, 4 steps) on 16 vCPUs (AMD EPYC).", "VASP, vdW-DF3-opt2 single point with band energies (8 atoms, 256 k-points, bands at 72 k-points): 6.3 min on 16 vCPUs (AMD EPYC).", "Together these used 7.2 vCPU-hours."]}}